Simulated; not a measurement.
{"formula": "C9H12N4S", "space_group": "P-1", "property": "electric field gradients and quadrupole couplings", "method": {"name": "r²SCAN+rVV10", "program": "dft", "known_error": "In our tests on 74 crystals, 83 quadrupole couplings of various elements lay typically 10% from the measured ones, and within 25% four times in five, though small ones can be far off."}, "notes": ["The gradients are for atoms at rest. Vzz is the tensor's principal value of largest size. A coupling is the size of eQVzz/h, for the isotope's tabulated quadrupole moment Q (Stone, IAEA, INDC(NDS)-0833, 2021). A site's number counts its element's sites in the structure's order.", "Our tests had no ²H, and no ¹⁴N in a molecule. Where water or a CH₃, NH₃ or NH₄ group turns, a measured coupling is an average, and can be far smaller.", "The remaining notes are on the crystal's structure and ground state.", "In a crystal of molecules, the gap in r²SCAN+rVV10 was typically 35 to 45% narrower than by G₀W₀ in our tests."], "caution": "Some of these results are doubtful; see the notes after them.", "structure": {"cell": {"a": 7.203, "b": 7.361, "c": 9.517, "alpha": 96.87, "beta": 108.99, "gamma": 95.27}, "sites": [["C", "2i", 0.1623, 0.3497, 0.0593], ["C", "2i", 0.1804, 0.0787, 0.8897], ["C", "2i", 0.2087, 0.1629, 0.0364], ["C", "2i", 0.2278, 0.902, 0.8667], ["C", "2i", 0.246, 0.4814, 0.4456], ["C", "2i", 0.2735, 0.1814, 0.5302], ["C", "2i", 0.2957, 0.8125, 0.9906], ["C", "2i", 0.3133, 0.9025, 0.1322], ["C", "2i", 0.3197, 0.4702, 0.7115], ["H", "2i", 0.1063, 0.4116, 0.9584], ["H", "2i", 0.1177, 0.1521, 0.7967], ["H", "2i", 0.1273, 0.1213, 0.4501], ["H", "2i", 0.1773, 0.4824, 0.7279], ["H", "2i", 0.2101, 0.8345, 0.7542], ["H", "2i", 0.2632, 0.2473, 0.2993], ["H", "2i", 0.2931, 0.1286, 0.6351], ["H", "2i", 0.3315, 0.6731, 0.9785], ["H", "2i", 0.3544, 0.8327, 0.2299], ["H", "2i", 0.3888, 0.138, 0.4873], ["H", "2i", 0.4031, 0.6076, 0.7323], ["H", "2i", 0.4034, 0.386, 0.7896], ["N", "2i", 0.1703, 0.4526, 0.1821], ["N", "2i", 0.2271, 0.38, 0.3098], ["N", "2i", 0.2742, 0.0746, 0.156], ["N", "2i", 0.2891, 0.3825, 0.5595], ["S", "2i", 0.2187, 0.7066, 0.4663]], "relaxed_in": "r²SCAN+rVV10", "starting_structure": "a measured one from the Crystallography Open Database"}, "values": {"sites": {"C1": {"Vzz_1e21_V_per_m2": 1.97, "asymmetry": 0.84}, "C2": {"Vzz_1e21_V_per_m2": 3.03, "asymmetry": 0.16}, "C3": {"Vzz_1e21_V_per_m2": 2.47, "asymmetry": 0.7}, "C4": {"Vzz_1e21_V_per_m2": 3.85, "asymmetry": 0.04}, "C5": {"Vzz_1e21_V_per_m2": 1.95, "asymmetry": 0.86}, "C6": {"Vzz_1e21_V_per_m2": 3.36, "asymmetry": 0.07}, "C7": {"Vzz_1e21_V_per_m2": 2.95, "asymmetry": 0.16}, "C8": {"Vzz_1e21_V_per_m2": 3.28, "asymmetry": 0.66}, "C9": {"Vzz_1e21_V_per_m2": 3.27, "asymmetry": 0.14}, "H1": {"Vzz_1e21_V_per_m2": 2.71, "asymmetry": 0.12, "isotope": "2H", "quadrupole_coupling_size_MHz": 0.188, "highest_NQR_line_MHz": 0.146}, "H2": {"Vzz_1e21_V_per_m2": 2.79, "asymmetry": 0.07, "isotope": "2H", "quadrupole_coupling_size_MHz": 0.193, "highest_NQR_line_MHz": 0.148}, "H3": {"Vzz_1e21_V_per_m2": 2.71, "asymmetry": 0.07, "isotope": "2H", "quadrupole_coupling_size_MHz": 0.188, "highest_NQR_line_MHz": 0.144}, "H4": {"Vzz_1e21_V_per_m2": 2.63, "asymmetry": 0.06, "isotope": "2H", "quadrupole_coupling_size_MHz": 0.182, "highest_NQR_line_MHz": 0.139}, "H5": {"Vzz_1e21_V_per_m2": 2.67, "asymmetry": 0.06, "isotope": "2H", "quadrupole_coupling_size_MHz": 0.184, "highest_NQR_line_MHz": 0.141}, "H6": {"Vzz_1e21_V_per_m2": 2.52, "asymmetry": 0.25, "isotope": "2H", "quadrupole_coupling_size_MHz": 0.174, "highest_NQR_line_MHz": 0.142}, "H7": {"Vzz_1e21_V_per_m2": 2.82, "asymmetry": 0.08, "isotope": "2H", "quadrupole_coupling_size_MHz": 0.195, "highest_NQR_line_MHz": 0.15}, "H8": {"Vzz_1e21_V_per_m2": 2.92, "asymmetry": 0.06, "isotope": "2H", "quadrupole_coupling_size_MHz": 0.202, "highest_NQR_line_MHz": 0.154}, "H9": {"Vzz_1e21_V_per_m2": 2.72, "asymmetry": 0.08, "isotope": "2H", "quadrupole_coupling_size_MHz": 0.188, "highest_NQR_line_MHz": 0.145}, "H10": {"Vzz_1e21_V_per_m2": 2.63, "asymmetry": 0.06, "isotope": "2H", "quadrupole_coupling_size_MHz": 0.182, "highest_NQR_line_MHz": 0.139}, "H11": {"Vzz_1e21_V_per_m2": 2.74, "asymmetry": 0.08, "isotope": "2H", "quadrupole_coupling_size_MHz": 0.189, "highest_NQR_line_MHz": 0.145}, "H12": {"Vzz_1e21_V_per_m2": 2.78, "asymmetry": 0.09, "isotope": "2H", "quadrupole_coupling_size_MHz": 0.192, "highest_NQR_line_MHz": 0.149}, "N1": {"Vzz_1e21_V_per_m2": -11.3, "asymmetry": 0.2, "Vzz_axis": "at 45° to its shortest bond (to C)", "isotope": "14N", "quadrupole_coupling_size_MHz": 5.56, "highest_NQR_line_MHz": 4.45}, "N2": {"Vzz_1e21_V_per_m2": -7.51, "asymmetry": 0.78, "Vzz_axis": "at 90° to the line to its nearest atom, an H", "isotope": "14N", "quadrupole_coupling_size_MHz": 3.71, "highest_NQR_line_MHz": 3.51}, "N3": {"Vzz_1e21_V_per_m2": -8.88, "asymmetry": 0.2, "Vzz_axis": "at 57° to its shortest bond (to C)", "isotope": "14N", "quadrupole_coupling_size_MHz": 4.39, "highest_NQR_line_MHz": 3.51}, "N4": {"Vzz_1e21_V_per_m2": -9.1, "asymmetry": 0.05, "Vzz_axis": "at 86° to its shortest bond (to C)", "isotope": "14N", "quadrupole_coupling_size_MHz": 4.5, "highest_NQR_line_MHz": 3.43}, "S": {"Vzz_1e21_V_per_m2": 21.3, "asymmetry": 0.77, "isotope": "33S", "quadrupole_coupling_size_MHz": 35.8, "highest_NQR_line_MHz": 19.6}}}, "ground_state": {"method": "r²SCAN+rVV10", "program": "dft", "energy_above_hull_meV_per_atom": 228, "magnetic_order": "none"}, "notes_on_the_results": {"notes": ["By Löwdin's projections, N1's p orbital along the axis of Vzz holds 1.59 electrons, and the two across it 1.08 each on average; N3's p orbital along the axis of Vzz holds 1.58 electrons, and the two across it 1.17 each on average; N4's p orbital along the axis of Vzz holds 1.56 electrons, and the two across it 1.17 each on average. These counts move charge from anions to cations, so they compare only between sites with like neighbours, and to about 0.03 electron. In our tests such counts followed large changes of a gradient, but not always those of about 10%.", "Where the asymmetry is near 1, Vzz's sign and axis say little."]}, "run_times": {"this_property": ["r²SCAN+rVV10 single point with electric field gradients (52 atoms, 100 k-points): 17 s on 16 vCPUs (AMD EPYC).", "r²SCAN+rVV10 single point (52 atoms, 100 k-points): 36 s on 16 vCPUs (AMD EPYC).", "Together these used 14 vCPU-minutes."]}}